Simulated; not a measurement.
{"formula": "WB", "space_group": "I4_1/amd", "property": "the elastic constants, and the bulk, shear and Young's moduli, in HSE06", "method": {"name": "small strains in HSE06, starting from the crystal as relaxed in HSE06", "program": "dft", "run_in": "HSE06", "as_run": ["The DFT code strained the relaxed crystal in HSE06. Its stresses are corrected for a coarse k-mesh by runs of r²SCAN. r²SCAN has next to no gap there, so a second coarse mesh checks that correction."], "in_general": "The crystal is relaxed in HSE06, with D3 dispersion if its ground state is in HSE06+D3 or has layers, chains or molecules, and strained slightly along each independent direction, in its magnetic order. Each cell's atoms are relaxed on a coarse k-mesh, and r²SCAN's change of stress on a fine one corrects for that, except in magnetic, correlated or nearly gapless insulators. The moduli are Hill's means at 0 K. The DFT code relaxes the crystal and each strained cell's atoms, and gives the stresses. Our own scripts combine them and fit the constants.", "caveats": ["Those differ slightly, which adds to the error of any difference between the runs, and can by itself fail a check."]}, "values": {"bulk_modulus_in_HSE06_in_GPa": 373, "shear_modulus_in_HSE06_in_GPa": 231, "Young's_modulus_in_HSE06_in_GPa": 574}, "structure": {"origin_choice": 2, "cell": {"a": 3.121, "c": 16.869}, "sites": [["W", "8e", 0, 0.25, 0.0718], ["B", "8e", 0, 0.25, 0.2187]], "relaxed_in": "HSE06", "starting_structure": "a measured one from the Crystallography Open Database"}, "notes_on_the_results": {"notes": ["The DFT code strained the relaxed crystal in HSE06. Its stresses are corrected for a coarse k-mesh by runs of r²SCAN. r²SCAN has next to no gap there, so a second coarse mesh checks that correction.", "Elastic constants in GPa (atoms relaxed under strains of about 2%, x along a and y in the plane of a and b): C₁₁ = 624, C₁₂ = 243, C₁₃ = 245, C₃₃ = 639, C₄₄ = 252, C₆₆ = 280.", "A polycrystal, by Hill's mean: bulk modulus 373 GPa, shear modulus 231 GPa, Young's modulus 574 GPa, Poisson's ratio 0.24.", "With 243 k-points on the coarse mesh in place of 144, the bulk and shear moduli are 373 and 230 GPa, and single strains' stiffnesses move by up to 2%.", "Held at HSE06's lattice and not its own, and with its atoms relaxed, r²SCAN gives a bulk modulus of 372 GPa and a shear modulus of 226 GPa."], "on_the_method": {"caveats": ["With 243 k-points on the coarse mesh in place of 144, the bulk and shear moduli are 373 and 230 GPa, and single strains' stiffnesses move by up to 2%."]}}, "run_times": {"this_calculation": ["r²SCAN relaxation in a fixed cell for the elastic constants, 5 runs (8 atoms, 22×22×22 k-mesh): from 79 s (4 steps) to 6.2 min (5 steps) on 16 vCPUs, summing to 17 min.", "HSE06 relaxation in a fixed cell for the elastic constants, 4 runs (8 atoms, 144 k-points): from 3.0 min to 77 min (both of those: 5 steps) on 16 vCPUs, summing to 3.4 h.", "r²SCAN single point for the elastic constants, 8 runs (8 atoms): from 7 s (144 k-points) to 8 s (243 k-points) on 4 vCPUs (AMD EPYC), summing to 59 s.", "r²SCAN single point for the elastic constants, 4 runs (8 atoms, 22×22×22 k-mesh): 14 to 63 s each on 16 vCPUs, summing to 2.3 min.", "HSE06 single point for the elastic constants, 4 runs (8 atoms, 243 k-points): 40 to 82 s each on 16 vCPUs (AMD EPYC), summing to 3.6 min.", "Together these used 60 vCPU-hours."]}}